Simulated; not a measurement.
{"formula": "K4BaBr6", "space_group": "Cmcm", "property": "refractive index and optical absorption", "method": {"name": "r²SCAN+rVV10 by independent particles, moved to HSE06's gap, without excitons, local fields, phonons or spin–orbit coupling", "program": "dft", "known_error": "In our tests on 54 crystals with direct gaps over 1.2 eV, it missed the refractive index measured below the gap by 3% on average, while Abbe numbers were about a quarter too high, and absorption near the edge was often only half the measured."}, "notes": ["The onsets rest on HSE06's gap, which is too narrow in such halides, and leave out excitons, which lower a real edge and so take back part of that error. In our tests on five, that gap lay from 1.5 eV under the measured edge of absorption to 0.3 above it.", "The remaining notes are on the crystal's structure and ground state.", "The gap of a halide in r²SCAN+rVV10 is typically 25 to 35% too narrow, by our tests."], "caution": "Some of these results are doubtful; see the notes after them.", "values": {"refractive_index_at_long_wavelengths": 1.67, "electronic_permittivity": 2.78, "refractive_index_at_589_nm": 1.7, "refractive_index_at_589_nm_by_polarisation": {"along a": 1.71, "along b": 1.69, "along c": 1.69}, "birefringence_at_long_wavelengths": 0.017, "birefringence_at_589_nm": 0.018, "abbe_number": 36, "onset_of_direct_absorption_at_1_per_μm_eV": 5.61, "onset_above_band_gap_eV": 0.1, "onset_of_direct_absorption_at_10_per_μm_eV": 6.21, "direct_absorption_at_589_nm_per_μm": 0, "efficiency_of_an_ideal_solar_cell_0.5_μm_thick_by_direct_absorption_percent": 0.0}, "structure": {"cell": {"a": 4.545, "b": 15.218, "c": 22.602}, "sites": [["K", "8f", 0, 0.0876, 0.1299], ["K", "8f", 0, 0.3577, 0.0388], ["Ba", "4c", 0, 0.8373, 0.25], ["Br", "4a", 0, 0, 0], ["Br", "4c", 0, 0.1906, 0.25], ["Br", "8f", 0, 0.2683, 0.5956], ["Br", "8f", 0, 0.4416, 0.1682]], "relaxed_in": "r²SCAN+rVV10", "starting_structure": "a calculated one from the Alexandria database"}, "ground_state": {"method": "r²SCAN+rVV10", "program": "dft", "energy_above_hull_meV_per_atom": 30, "magnetic_order": "none"}, "notes_on_the_results": {"notes": ["Every transition is moved up by 0.63 eV, which makes the least direct gap 5.51 eV, as in HSE06. That is also its band gap.", "The transition across r²SCAN+rVV10's least direct gap, at Γ, is allowed: its Kane energy 2|p|²/m is 1.9 eV, as a mean over polarisations (0.00 along a, 0.00 along b and 5.7 along c).", "Some polarisation reaches 1 per μm at 5.53 eV, and at 5.71 eV all of them do, a spread of 0.19 eV. By axis, it is first reached at 5.66 eV along a, 5.71 eV along b and 5.53 eV along c.", "Up to 13 eV, the mean ε₂, smoothed, has peaks of 4.6 at 7.6 eV and 3.4 at 10.8 eV.", "Spin–orbit coupling, which is left out, narrows the least direct gap by 0.12 eV, and may move the onsets by as much."]}, "run_times": {"this_property": ["HSE06 single point (22 atoms, 12 k-points): 44 s on 32 vCPUs (AMD EPYC).", "r²SCAN+rVV10 single point with independent-particle optics (22 atoms, 20 k-points, 143 empty bands): 4.7 min on 16 vCPUs (AMD EPYC).", "r²SCAN+rVV10 single point with independent-particle optics (22 atoms, 20 k-points, 1 k-point for the optics, 81 empty bands): 75 s on 4 vCPUs (Intel Xeon).", "Together these used 1.7 vCPU-hours."]}}